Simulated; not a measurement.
{"formula": "CuCrZrS4", "space_group": "P2", "property": "effective masses", "method": {"name": "r²SCAN without spin–orbit coupling or phonons, as the bare bands' conductivity masses, averaged over each edge's carriers at 300 K", "program": "The DFT code and BoltzTraP2 26.3.1", "known_error": "We have no test on magnets, whose masses depend strongly on the functional."}, "notes": ["A carrier's mass is the harmonic mean over directions.", "The distance to the next band is the least at one k-point, among the states within 0.1 eV of the edge.", "The moments are held in their order, which a real crystal may have lost at 300 K. Another order, even of nearly the same energy, can halve or double a heavy mass.", "The remaining notes are on the crystal's structure and ground state.", "r²SCAN can choose the wrong magnetic order, or give one to a crystal that really has none."], "caution": "Some of these results are doubtful; see the notes after them.", "structure": {"cell": {"a": 5.971, "b": 7.225, "c": 6.11, "beta": 97.44}, "sites": [["Cu", "1a", 0, 0, 0], ["Cu", "1a", 0, 0.4538, 0], ["Cr", "1c", 0.5, 1.0709, 0], ["Cr", "1d", 0.5, 0.326, 0.5], ["Zr", "1c", 0.5, 0.557, 0], ["Zr", "1d", 0.5, 0.8336, 0.5], ["S", "2e", 0.2554, 0.83, 0.8149], ["S", "2e", 0.2544, 0.5629, 0.3113], ["S", "2e", 0.2624, 0.3065, 0.7976], ["S", "2e", 0.2696, 0.0846, 0.2959]], "relaxed_in": "r²SCAN", "starting_structure": "a calculated one from the Materials Project"}, "values": {"electron_mass_mₑ": 1.3, "electron_masses_by_direction_mₑ": {"along b": 0.98, "at 9° from c": 1.3, "at 9° from the normal to the bc plane": 2.4}, "electron_density_of_states_mass_mₑ": 1.6, "effective_density_of_conduction_states_at_300_K_per_cm3": 4.9e+19, "distance_to_the_next_conduction_band_of_its_spin_eV": 0.06, "hole_mass_mₑ": 1.3, "hole_masses_by_direction_mₑ": {"at 11° from a": 0.65, "at 11° from the normal to the ab plane": 2.2, "along b": 2.4}, "hole_density_of_states_mass_mₑ": 2.0, "effective_density_of_valence_states_at_300_K_per_cm3": 7.4e+19, "distance_to_the_next_valence_band_of_its_spin_eV": 0.06}, "ground_state": {"method": "r²SCAN", "program": "dft", "energy_above_hull_meV_per_atom": 76, "magnetic_order": "antiferromagnetic"}, "notes_on_the_results": {"notes": ["The gap of these bands, 0.79 eV, is well under HSE06's, 1.44, but HSE06 can overstate the gaps of such compounds, so either may be the nearer.", "The magnetic cell is twice as large as the crystal's primitive cell. That folds the bands, so the next band can be the same one, brought from another wavevector.", "The remaining notes are on the crystal's structure and ground state.", "The crystal's relaxation moved far from the starting structure.", "The crystal lies 76 meV per atom above another structure of this formula, one from the Materials Project in space group Imma.", "Without a U, the gap in r²SCAN of a compound with moments on an open d shell can be several times too narrow."]}, "run_times": {"this_property": ["r²SCAN single point with band energies, 8 runs (28 atoms, 80 k-points, spin-polarised): from 60 s (bands at 1 k-point) to 6.5 min (bands at 276 k-points) on 16 vCPUs (Intel Xeon), summing to 33 min.", "BoltzTraP2, band interpolation and Boltzmann transport (28 atoms, 16 bands, 524 irreducible k-points): 5 s on 4 vCPUs (AMD EPYC).", "Together these used 8.9 vCPU-hours."]}}